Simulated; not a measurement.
{"formula": "MgRu2Ga2", "space_group": "P4/mbm", "property": "surface energy and work function", "of": {"face": "(1 1 0)", "terminations": ["2 Mg, with Ru at 0.87 Å beneath it as cut", "Ru, with Ga at 0.25 Å beneath it as cut"]}, "method": {"name": "r²SCAN on a slab", "program": "dft", "known_error": "In our r²SCAN tests, work functions were 0.2 eV too low on average and up to 0.7 (37 faces of 16 crystals), and five elements' mean surface energies within 21% of measurement; compounds' are untested."}, "notes": ["The surface stress is rough: in our test on one face of a metal, it went from 0.8 to 1.9 N/m with the mesh and the thickness.", "The cut breaks 26.6 Mg–Ru (3.02 Å), 13.3 Mg–Ga (2.69 Å) and 13.3 Ru–Ga (2.52 Å) bonds per nm², for the two new faces together.", "The slab's two sides differ, so its energy and stress are their means, and any pair of numbers is in the order of the terminations.", "The slab is bare and stoichiometric. A learned potential (PET-OMat) chose its cut and starting positions, from which r²SCAN relaxed it, with its middle held. A reconstruction may have been missed, and no other thickness was tried."], "structure": {"cell": {"a": 6.911, "c": 3.076}, "sites": [["Mg", "2a", 0, 0, 0], ["Ru", "4h", 0.1606, 0.6606, 0.5], ["Ga", "4g", 0.3653, 0.8653, 0]], "relaxed_in": "r²SCAN", "starting_structure": "a calculated one from the Open Quantum Materials Database", "slab": {"atoms": 30, "thickness_A": 14.7, "surface_cell": {"a": 3.08, "b": 9.77, "gamma": 90.0}}}, "values": {"mean_surface_energy_J_per_m2": 1.89, "work_function_eV": [3.16, 3.99], "mean_tensile_surface_stress_averaged_over_directions_N_per_m": 1.4, "outer_atoms_move_out_from_slab_middle_A": [{"Mg": 0.04}, {"Ru": -0.17}]}, "ground_state": {"method": "r²SCAN", "program": "dft", "energy_above_hull_meV_per_atom": 0, "magnetic_order": "none"}, "notes_on_the_results": {"notes": ["Another cut of this face gives 1.75 J/m²."]}, "run_times": {"this_property": ["The learned potential PET-OMat, first guess at the structure, which DFT may not use (10 atoms): 8 s on 4 vCPUs (AMD EPYC).", "The learned potential PET-OMat, screening and relaxations of candidate slabs, 3 runs (at most 112 atoms): from 98 s (1 face) to 5.6 min (9 faces) on 16 vCPUs (AMD EPYC), summing to 9.6 min.", "r²SCAN relaxation in a fixed cell, 6 runs (cell with vacuum): from 34 s (30 atoms, 48 k-points, 5 steps) to 4.1 min (80 atoms, 24 k-points, 4 steps) on 16 vCPUs, summing to 11 min.", "r²SCAN single point, 11 runs: from 9 s (10 atoms, 1,440 k-points) to 3.2 min (80 atoms, 36 k-points, cell with vacuum) on 16 vCPUs, summing to 11 min.", "Together these used 8.4 vCPU-hours.", "These runs were for 6 cuts of its faces together."]}}